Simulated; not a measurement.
{"formula": "CaZnAsCl", "space_group": "R-3m", "property": "spin–orbit splittings at the band edges", "method": {"name": "r²SCAN with spin–orbit coupling", "program": "dft", "known_error": "In our tests on 11 semiconductors with no atom heavier than tellurium, r²SCAN's split-off energies were typically 5% under the measured ones (in Carrier and Wei, arXiv:cond-mat/0403409), while its gaps are usually too narrow, and its spin splittings have had only one test against measurement (Sakano et al., arXiv:1205.3005)."}, "notes": ["The bands, and so the gap, were made self-consistent with spin–orbit coupling, with no atom moved.", "The crystal has an inversion, which with time reversal keeps every level twofold, so no band's spins are split.", "Coordinates of k are in the reciprocal axes of the conventional cell.", "The remaining notes are on the crystal's structure and ground state.", "The gap in r²SCAN+rVV10 is typically 20 to 30% too narrow, by our tests."], "structure": {"cell": {"a": 4.122, "c": 37.528}, "sites": [["Ca", "6c", 0, 0, 0.0934], ["Zn", "6c", 0, 0, 0.3093], ["As", "6c", 0, 0, 0.3781], ["Cl", "6c", 0, 0, 0.2038]], "relaxed_in": "r²SCAN+rVV10", "starting_structure": "a calculated one from the Alexandria database"}, "values": {"r²SCAN_gap_without_the_coupling_eV": 1.34, "r²SCAN_gap_with_the_coupling_eV": 1.26, "valence_top_at": "Γ", "conduction_bottom_at": "zone-boundary point k = (0, 0, 1.5)", "valence_spin_splitting_meV": 0, "valence_spin_splitting_coefficient_α_eV_Å": 0, "conduction_spin_splitting_meV": 0, "conduction_spin_splitting_coefficient_α_eV_Å": 0}, "ground_state": {"method": "r²SCAN+rVV10", "program": "dft", "energy_above_hull_meV_per_atom": 17, "magnetic_order": "none"}, "notes_on_the_results": {"notes": ["Without the coupling, neither edge is a threefold level that lies clear of the other bands, so no split-off energy is given."]}, "run_times": {"this_property": ["r²SCAN single point, 2 runs (8 atoms): 7 s (64 k-points) and 9 s (256 k-points) on 4 vCPUs (Intel Xeon).", "r²SCAN single point with band energies, 2 runs (8 atoms, 64 k-points): 7 s (bands at 6 k-points) and 14 s (bands at 48 k-points) on 4 vCPUs (Intel Xeon).", "r²SCAN+SOC single point with band energies (8 atoms, 64 k-points, with a search for the band edges over many further k-points): 7 s on 16 vCPUs (AMD EPYC).", "Together these used 4.3 vCPU-minutes."]}}